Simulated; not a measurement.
{"series": "The electrons' wind on dissolved Sb in conductors for wiring", "what_changes": "the conductor, and the jump where it has several", "about": "These values are gathered from the members' own records, and the series may have further members that aren't given here. A pair of members is compared in the methods that have both. The methods disagree on it if two put it in opposite orders, each by more than any stated margin, and it's otherwise too close to tell if one is within that margin. Signs are counted likewise. A percentage is null where the mean size is within the margin. Agreement between methods doesn't show that they're right.", "quantities": [{"quantity": "the wind's coefficient K, in µΩ·cm, for a current along the jump", "methods_and_checks": ["By our own script, with one relaxation time, on Hamiltonians from plane-wave PAW DFT, for a named jump into a vacancy in the bulk. K is the current's work over the whole jump, divided by the jump's length, the charge e and the current density. It's negative where the atom is pushed along the electrons' flow, towards the anode, and K over the metal's resistivity is the wind's part of this jump's effective charge Z*. The field's direct force isn't in it. An element's measured Z* combines all the jumps that carry it through the crystal, and a solute's also has the flow of vacancies around it. This method missed its lab check. Against 14 firmly measured effective charges times resistivities, nearly all in noble or simple metals, the main method had the wrong sign in 1 (sodium, whose cold cell distorted), and erred by a factor of 1.7 on average, with a wrong sign counted as tenfold. Against 14 less certain ones it had the wrong sign in 4, and the factor was 3.3. In transition metals its sign was wrong in 3 of 4. Most measurements include the direct force, and laboratories differ severalfold. We found none for Ru, Mo, Rh, Ir, W or a compound."], "members": [{"member": "Sb's jump of 2.53 Å along [0 0.5 0.5] in Cu", "r²SCAN": -340.0, "PBEsol": -315.0, "RPBE": -361.0, "LAK": -386.0}, {"member": "Sb's jump of 2.64 Å along [0.33 0.67 0.5] in Ru", "note": "With its copies this jump leads through the whole crystal. For a current along c, r²SCAN gives 128. For a current across c, r²SCAN gives 75. K's real sign may be the opposite, since this method often had the wrong sign against the few, uncertain measurements in transition metals.", "r²SCAN": 110.0, "PBEsol": 110.0, "RPBE": 112.0, "LAK": 109.0}, {"member": "Sb's jump of 2.69 Å along [0 0.5 0.5] in Rh", "note": "K's real sign may be the opposite, since this method often had the wrong sign against the few, uncertain measurements in transition metals.", "r²SCAN": 84.0, "PBEsol": 85.0, "RPBE": 84.0, "LAK": 80.0}, {"member": "Sb's jump of 2.70 Å along [1 1 0] in Ru", "note": "With its copies this jump leads only within layers. K's real sign may be the opposite, since this method often had the wrong sign against the few, uncertain measurements in transition metals.", "r²SCAN": 107.0, "PBEsol": 107.0, "RPBE": 109.0, "LAK": 108.0}, {"member": "Sb's jump of 2.72 Å along [0 0.5 0.5] in Ir", "note": "K's real sign may be the opposite, since this method often had the wrong sign against the few, uncertain measurements in transition metals.", "r²SCAN": 81.0, "PBEsol": 81.0, "RPBE": 80.0, "LAK": 82.0}, {"member": "Sb's jump of 2.73 Å along [0.5 0.5 0.5] in Mo", "note": "K's real sign may be the opposite, since this method often had the wrong sign against the few, uncertain measurements in transition metals.", "r²SCAN": 78.0, "PBEsol": 75.0, "RPBE": 78.0, "LAK": 82.0}, {"member": "Sb's jump of 2.86 Å along [0.5 0.5 0.5] in Ta", "note": "K's real sign may be the opposite, since this method often had the wrong sign against the few, uncertain measurements in transition metals.", "r²SCAN": 109.0, "PBEsol": 113.0, "RPBE": 114.0, "LAK": 98.0}, {"member": "Sb's jump of 2.74 Å along [0.5 0.5 0.5] in W", "note": "K's real sign may be the opposite, since this method often had the wrong sign against the few, uncertain measurements in transition metals.", "r²SCAN": 60.0, "PBEsol": 61.0, "RPBE": 61.0, "LAK": 49.0}, {"member": "Sb's jump of 2.83 Å along [0 0.5 0.5] in Al", "r²SCAN": -309.0, "PBEsol": -306.0, "RPBE": -317.0, "LAK": -301.0}, {"member": "Sb's jump of 2.86 Å along [0.5 0.5 0.5] in Nb", "note": "K's real sign may be the opposite, since this method often had the wrong sign against the few, uncertain measurements in transition metals.", "r²SCAN": 91.0, "PBEsol": 94.0, "RPBE": 96.0, "LAK": 95.0}, {"member": "Sb's jump of 2.77 Å along [0 0.5 0.5] in Pd"}, {"member": "Sb's jump of 2.79 Å along [0 0.5 0.5] in Pt"}, {"member": "Sb's jump of 2.90 Å along [0 0.5 0.5] in Ag", "r²SCAN": -580.0, "PBEsol": -532.0, "RPBE": -619.0, "LAK": -659.0}, {"member": "Sb's jump of 2.92 Å along [0 0.5 0.5] in Au", "r²SCAN": -492.0, "PBEsol": -447.0, "RPBE": -527.0, "LAK": -602.0}]}]}